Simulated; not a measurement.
{"formula": "MoSe2", "space_group": "R3m", "property": "point defect", "of": {"defect": "Yb on Mo's site"}, "method": {"name": "r²SCAN+rVV10 supercell at one k-point, searched from several starting structures in PBEsol, corrected for its size, and set against HSE06's band edges", "program": "VASP 6.6.1, with our DFT code for the band edges and the permittivity, and pydefect 0.10.1 for the correction", "known_error": "Levels of a 4f shell weren't checked against measurement, but in r²SCAN Eu's lay 1.1 and 2.9 eV nearer the valence band, in two crystals, than an empirical model of spectra puts them; formation energies were 0.5 eV off for Schottky and Frenkel pairs, nearly all in halides, and a like calculation of neutral oxygen vacancies was 0.8 eV off."}, "notes": ["Charges from +2 to −3 were calculated, in a supercell of 48 atoms whose images lie 10.1 Å apart. There, at one mean-value k-point, away from Γ, VASP relaxed 18 defect structures with PBEsol, and then, with r²SCAN+rVV10, the best at each charge that the defect held. A relaxation stops, often at its first step in the second functional, once it is predicted to gain under 4 meV more in the first or 8 meV in the second, and that gain is counted. One that runs out of steps may have up to 50 meV left. The size correction (after Kumagai and Oba) uses a static permittivity of 6.9 to 16.4 by axis."], "caution": "Some of these results are doubtful; see the notes after them.", "structure": {"cell": {"a": 3.308, "c": 19.602}, "sites": [["Mo", "3a", 0, 0, 0], ["Se", "3a", 0, 0, 0.2489], ["Se", "3a", 0, 0, 0.4178]], "relaxed_in": "r²SCAN+rVV10", "starting_structure": "a calculated one from the Open Quantum Materials Database"}, "values": {"stable_charges": null, "transition_levels": null, "formation_energy_with_fermi_level_at_valence_band_top_eV": null, "formation_energy_with_fermi_level_in_mid_gap_eV": null}, "ground_state": {"method": "r²SCAN+rVV10", "program": "our DFT code", "energy_above_hull_meV_per_atom": 0, "magnetic_order": "none"}, "notes_on_the_results": {"notes": ["The band edges are HSE06's, by our DFT code, 1.4 eV apart. Aligned by the mean electrostatic potential, HSE06's valence-band top lies 0.22 eV below r²SCAN+rVV10's, and its conduction-band bottom 0.20 eV above r²SCAN+rVV10's, whose gap is 0.99 eV with the supercell's settings. Unless it is said below, a deep level stays put while those edges move, so its depth changes by that edge's shift.", "The defect's levels aren't settled, since at a charge of 0 a run didn't finish or didn't settle.", "The study goes on without counting those runs of the defect, so none of the numbers below is settled. As the Fermi level rises through the gap, the defect's charge goes from 0 to −1, then −2, then −3. (0/−1) lies 0.05 eV above the valence-band top and 1.36 eV below the conduction-band bottom. (−1/−2) lies 0.63 eV above the valence-band top and 0.78 eV below the conduction-band bottom. (−2/−3) lies 1.05 eV above the valence-band top and 0.36 eV below the conduction-band bottom.", "At a charge of −2, with two unpaired electrons and 53% of the atoms' spin on one Yb and one Mo, it has 6 Se at 2.70 Å, where Mo had 6 Se at 2.53 Å. At a charge of −1, with one unpaired electron and 59% of the atoms' spin on one Yb and two Mo, it has 6 Se at 2.68 to 2.71 Å, where Mo had 6 Se at 2.53 Å. At a charge of −3, with one unpaired electron and 55% of the atoms' spin on one Yb, it has 6 Se at 2.69 Å, where Mo had 6 Se at 2.53 Å. At a charge of 0, it has 6 Se at 2.68 to 2.73 Å, where Mo had 6 Se at 2.53 Å.", "Formation energy, not settled: 2.90 eV with the Fermi level in mid-gap (3.62 eV at the valence-band top and 1.13 eV at the conduction-band bottom), under the conditions of growth that favour the defect most, with chemical potentials, counted from the elements at 0 K, of −4.85 eV for Yb and −2.26 eV for Mo, in equilibrium with elemental Se and solid Yb₃Se₄ (structure by analogy).", "At a charge of −1 the defect can capture an electron from the conduction-band bottom, which frees 0.78 eV. Its luminescence isn't settled, since its levels aren't, so these numbers are only for information. The atoms then move, by 0.6 amu^½ Å in mass-weighted distance, and give 0.02 eV to phonons, so the emission peaks at 0.76 eV. They relax too little within the cell for the phonons' energy to be told from noise, but by a classical estimate the band is 0.08 eV wide at half its height at 300 K. As it came, that energy is 23 meV, for a Huang–Rhys factor of 0.9, which is only for information. The two states' parabolas cross 7.1 eV up, which is the classical barrier to capture without light. Any error in HSE06's gap passes into these energies.", "At a charge of 0 at least one starting structure didn't settle, or rearranged the whole cell, and is left out. Where Yb has a partly filled d or f shell, its levels are less sure, since r²SCAN misplaces such a shell. Spin–orbit coupling is left out, though it is strong in the f shell of Yb.", "No charge more negative than −3 was calculated, though it may reach one, so a level may be missing, and the formation energy too high. This Yb has four valence electrons fewer than the Mo that it replaces, so the defect could take electrons as far as a charge of −4, and may well have further acceptor levels. Each charge's spin was chosen in PBEsol, at a k-point that splits degenerate levels, so a higher one may be the true one. Only the nearest neighbours are listed, so longer bonds may be left out.", "The remaining notes are on the crystal's structure and ground state.", "At its size, the gap in r²SCAN+rVV10 is typically 20 to 40% too narrow, by our tests, and can be under half the real one."]}, "run_times": {"this_property": ["Our DFT code, r²SCAN single point, 2 runs (3 atoms): 2 s (196 k-points) and 3 s (722 k-points) on 4 vCPUs (AMD EPYC).", "Our DFT code, r²SCAN single point with band energies, 4 runs (3 atoms): from 3 s (196 k-points, bands at 19 k-points) to 4 s (432 k-points, bands at 4 k-points) on 4 vCPUs (AMD EPYC), summing to 14 s.", "Our DFT code, HSE06 single point with band energies (3 atoms, 256 k-points, bands at 4 k-points): 20 s on 16 vCPUs (AMD EPYC).", "Our DFT code, r²SCAN DFPT Γ-point phonons, permittivity and Born charges with their ground state (3 atoms, 256 k-points, 256-point k-mesh for the density and further k-points of its own for the field's response): 13 s on 4 vCPUs (AMD EPYC).", "pydefect, finite-size charge corrections, 21 runs: 2 to 4 s each on 4 vCPUs, summing to 46 s.", "Its runs, timed or not, include those on the perfect crystal, and any on an element, but not those behind its hull of competing phases."]}}